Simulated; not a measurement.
{"formula": "In4SiS4", "space_group": "Cc", "property": "electronic permittivity and Born charges", "method": {"name": "HSE06 perturbation theory, with the ions held, on the structure from r²SCAN+rVV10", "program": "dft", "known_error": "In our tests of HSE06 on 19 crystals without moments, the electronic permittivity was typically 2% from the measured one, and at worst 35% too low."}, "notes": ["The structure's stability wasn't tested in HSE06."], "caution": "Some of these results are doubtful; see the notes after them.", "structure": {"cell": {"a": 13.619, "b": 10.829, "c": 6.843, "beta": 115.15}, "sites": [["In", "4a", 0, 0.1101, 0], ["In", "4a", 0.1755, 0.3877, 0.2787], ["In", "4a", 0.0449, 0.3902, 0.5886], ["In", "4a", 0.2329, 0.1072, 0.4587], ["Si", "4a", 0.3114, 0.2576, 0.9741], ["S", "4a", 0.1522, 0.19, 0.7898], ["S", "4a", 0.3097, 0.4426, 0.0816], ["S", "4a", 0.4018, 0.2462, 0.7841], ["S", "4a", 0.3974, 0.1483, 0.2538]], "relaxed_in": "r²SCAN+rVV10", "starting_structure": "a guess, made by putting other elements into another crystal's structure, and relaxing or resizing it with learned potentials"}, "values": {"electronic_permittivity": null, "refractive_index": null, "principal_refractive_indices": null, "birefringence": null, "reflectance_below_the_gap": null, "electronic_polarisability_Å3_per_formula_unit": null, "electronic_permittivity_tensor": null, "born_charges_e": null}, "ground_state": {"method": "r²SCAN+rVV10", "program": "dft", "energy_above_hull_meV_per_atom": 93, "magnetic_order": "none"}, "notes_on_the_results": {"notes": ["Those differ slightly, which adds to the error of any difference between the runs, and can by itself fail a check.", "The numbers that follow are only as calculated, and are too unsure to count as results. The response to a field didn't converge with the k-points of our usual mesh, and no finer one was run.", "Electronic permittivity ε∞, with the ions held: 11.27 along b, and from 9.02 to 9.90 in the plane of a and c, with a mean of 10.07. Well below the gap and above the vibrations, the mean gives a refractive index of 3.173, and the birefringence is 0.354.", "Born charges in e, as means over directions, with their range over an element's sites: In +1.74 to +2.52, Si +2.63, S −2.91 to −2.82.", "Where the gap without exact exchange is narrow or closed, as it is here, HSE06's electronic permittivity can be far off.", "The remaining notes are on the crystal's structure and ground state.", "The crystal's relaxation moved far from the starting structure.", "At its size, the gap in r²SCAN+rVV10 is typically 20 to 40% too narrow, by our tests, and can be under half the real one."]}, "run_times": {"this_property": ["HSE06 single point (18 atoms, 24 k-points): 51 s on 16 vCPUs (Intel Xeon).", "HSE06 DFPT permittivity and Born charges with their ground state (18 atoms, 24 k-points): 47 min on 32 vCPUs (Intel Xeon).", "r²SCAN DFPT permittivity and Born charges with their ground state (18 atoms, 24 k-points): 2.8 min on 16 vCPUs (Intel Xeon).", "r²SCAN DFPT permittivity and Born charges with their ground state (18 atoms, 60 k-points, further k-points of its own for the field's response): 3.4 min on 16 vCPUs (Intel Xeon).", "Together these used 27 vCPU-hours."]}}